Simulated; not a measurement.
{"formula": "Ba12Au6Sb", "space_group": "Im-3", "property": "Bader charges", "method": {"name": "r²SCAN, with Bader's analysis of the density", "program": "our DFT code", "known_error": "In our tests on over 100 crystals, our DFT code's and VASP's mean charges of an element differed by 0.01 e in the median, and by about 0.3 e at most, in perchlorates, where our DFT code's match a calculation with all the electrons."}, "notes": ["A Bader charge is not an oxidation state: in a salt it's usually smaller, and in an alloy it also counts how the atoms share the space.", "Our own script averages the atoms' charges, and gives any maximum of the density on a bond between two like atoms of a non-metal or metalloid to those atoms.", "The values leave out spin–orbit coupling."], "caution": "Some of these results are doubtful; see the notes after them.", "structure": {"cell": {"a": 11.572}, "sites": [["Ba", "24g", 0, 0.1773, 0.3046], ["Au", "12e", 0.1272, 0, 0.5], ["Sb", "2a", 0, 0, 0]], "relaxed_in": "r²SCAN", "starting_structure": "a calculated one from the Alexandria database"}, "values": {"mean_charges_e": null}, "ground_state": {"method": "r²SCAN", "program": "our DFT code", "energy_above_hull_meV_per_atom": 49, "magnetic_order": "none", "kind_of_order_is_decided_in_this_method": false}, "notes_on_the_results": {"notes": ["A run for this analysis departs from the ground state's: a moment differs by 0.53 μB. So one of the two isn't converged, or they are in different states. For that reason its figures, which follow, don't count as the crystal's values.", "Bader charges, in e, as each element's mean: Ba +0.96, Au −1.46 and Sb −2.06.", "The density has maxima away from the nuclei, whose 0.74 electrons per formula unit belong to no atom.", "The atoms' regions have mean volumes, in Å³, of: Ba 36.9, Au 40.7 and Sb 69.3. They leave out 2% of the cell, where the density is under 0.001 electrons per bohr³ or belongs to no atom.", "The remaining notes are on the crystal's structure and ground state.", "No moments are counted, by the atomic spheres and the net moment, but the run that gives the ground state's energy is spin-polarised, which the real crystal may not be. Its spin density's absolute value adds up to 0.20 μB per atom. Other results here may be for a state without spin. A rougher run with a net moment of 2 μB held in the primitive cell lay 5.1 meV per atom lower, so a state with moments probably lies lower."]}, "run_times": {"this_property": ["Our DFT code, r²SCAN single point with Bader charges (19 atoms, 5×5×5 k-mesh, spin-polarised): 1.9 min on 16 vCPUs (Intel Xeon)."]}}